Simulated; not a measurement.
{"formula": "Sr2Bi2O5", "space_group": "Ima2", "property": "Raman spectrum", "method": {"name": "harmonic modes at Γ, from force constants, Born charges and Raman tensors by perturbation theory in r²SCAN, with Placzek's formula for a powder's areas at 532 nm and 300 K, off resonance", "program": "The DFT code, with our own scripts for the modes, their symmetries and their areas", "known_error": "In our tests on 40 insulators, half of 110 measured Raman lines were met within 1.4%, and nine in ten within 7%; none of those crystals had an imaginary mode at Γ."}, "notes": ["Strongest means of largest area. Widths aren't calculated, and a narrow line may stand taller.", "A mode whose frequency is imaginary or zero has no Raman strength.", "Only a few kinds of bond are examined in naming a mode's motion, so it may also stretch others.", "A negative frequency is an imaginary one.", "The vibrations are calculated without spin–orbit coupling, which can shift them with such heavy atoms.", "Stability away from Γ wasn't calculated.", "The remaining notes are on the crystal's structure and ground state.", "With spin–orbit coupling a gap in r²SCAN is usually too narrow, so it needn't be nearer the real one than the gap without."], "caution": "Some of these results are doubtful; see the notes after them.", "structure": {"cell": {"a": 15.73, "b": 6.331, "c": 6.457}, "sites": [["Sr", "8c", 0.1205, 0.0137, 0], ["Bi", "4a", 0, 0, 0.4674], ["Bi", "4b", 0.25, 0.5129, 0.0379], ["O", "4b", 0.25, 0.2064, 0.9247], ["O", "8c", 0.0456, 0.2093, 0.7039], ["O", "8c", 0.146, 0.6363, 0.8644]], "relaxed_in": "r²SCAN", "starting_structure": "a calculated one from the Alexandria database"}, "values": {"lines_allowed_by_symmetry": 51, "strongest_line_cm-1": null, "strongest_line_percent_of_area": null, "strongest_line_efficiency_1e-9_per_cm_per_sr": null, "total_efficiency_1e-9_per_cm_per_sr": null, "lines": [{"frequency_cm-1": -100, "symmetry": "B1", "area_percent_of_strongest": null, "kinetic_energy_and_motion": "O 84%, Bi 16%"}, {"frequency_cm-1": 45, "symmetry": "B2", "area_percent_of_strongest": null, "kinetic_energy_and_motion": "Bi 85%"}, {"frequency_cm-1": 57, "symmetry": "A1", "area_percent_of_strongest": null, "kinetic_energy_and_motion": "Bi 48%, Sr 36%, O 17%"}, {"frequency_cm-1": 62, "symmetry": "B1", "area_percent_of_strongest": null, "kinetic_energy_and_motion": "Sr 70%, O 19%"}, {"frequency_cm-1": 71, "symmetry": "A2", "area_percent_of_strongest": null, "kinetic_energy_and_motion": "Bi 66%, Sr 25%"}, {"frequency_cm-1": 76, "symmetry": "B2", "area_percent_of_strongest": null, "kinetic_energy_and_motion": "Bi 77%"}, {"frequency_cm-1": 80, "symmetry": "A1", "area_percent_of_strongest": null, "kinetic_energy_and_motion": "Bi 89%"}, {"frequency_cm-1": 84, "symmetry": "B2", "area_percent_of_strongest": null, "kinetic_energy_and_motion": "Bi 66%, Sr 26%"}, {"frequency_cm-1": 85, "symmetry": "A2", "area_percent_of_strongest": null, "kinetic_energy_and_motion": "Bi 48%, Sr 42%"}, {"frequency_cm-1": 87, "symmetry": "B1", "area_percent_of_strongest": null, "kinetic_energy_and_motion": "Bi 66%, Sr 29%"}, {"frequency_cm-1": 104, "symmetry": "B1", "area_percent_of_strongest": null, "kinetic_energy_and_motion": "Sr 67%, Bi 27%"}, {"frequency_cm-1": 105, "symmetry": "A2", "area_percent_of_strongest": null, "kinetic_energy_and_motion": "Sr 69%, Bi 21%"}, {"frequency_cm-1": 108, "symmetry": "A1", "area_percent_of_strongest": null, "kinetic_energy_and_motion": "O 37%, Sr 33%, Bi 30%"}, {"frequency_cm-1": 110, "symmetry": "B1", "area_percent_of_strongest": null, "kinetic_energy_and_motion": "Bi 58%, O 27%, Sr 16%"}, {"frequency_cm-1": 121, "symmetry": "B2", "area_percent_of_strongest": null, "kinetic_energy_and_motion": "Sr 72%, Bi 23%"}, {"frequency_cm-1": 126, "symmetry": "A2", "area_percent_of_strongest": null, "kinetic_energy_and_motion": "Sr 80%"}, {"frequency_cm-1": 138, "symmetry": "A1", "area_percent_of_strongest": null, "kinetic_energy_and_motion": "Sr 67%, Bi 28%"}, {"frequency_cm-1": 139, "symmetry": "B2", "area_percent_of_strongest": null, "kinetic_energy_and_motion": "Sr 71%, O 16%"}, {"frequency_cm-1": 148, "symmetry": "B2", "area_percent_of_strongest": null, "kinetic_energy_and_motion": "Sr 64%, Bi 28%"}, {"frequency_cm-1": 150, "symmetry": "A1", "area_percent_of_strongest": null, "kinetic_energy_and_motion": "Sr 50%, O 40%"}, {"frequency_cm-1": 160, "symmetry": "A2", "area_percent_of_strongest": null, "kinetic_energy_and_motion": "O 63%, Bi 21%, Sr 16%"}, {"frequency_cm-1": 165, "symmetry": "A2", "area_percent_of_strongest": null, "kinetic_energy_and_motion": "Sr 53%, O 34%"}, {"frequency_cm-1": 168, "symmetry": "B2", "area_percent_of_strongest": null, "kinetic_energy_and_motion": "O 83%"}, {"frequency_cm-1": 178, "symmetry": "B1", "area_percent_of_strongest": null, "kinetic_energy_and_motion": "Sr 61%, Bi 35%"}, {"frequency_cm-1": 180, "symmetry": "A1", "area_percent_of_strongest": null, "kinetic_energy_and_motion": "O 62%, Sr 32%"}, {"frequency_cm-1": 194, "symmetry": "B2", "area_percent_of_strongest": null, "kinetic_energy_and_motion": "O 82%"}, {"frequency_cm-1": 196, "symmetry": "B1", "area_percent_of_strongest": null, "kinetic_energy_and_motion": "O 84%"}, {"frequency_cm-1": 207, "symmetry": "A1", "area_percent_of_strongest": null, "kinetic_energy_and_motion": "O 54%, Sr 43%"}, {"frequency_cm-1": 212, "symmetry": "A2", "area_percent_of_strongest": null, "kinetic_energy_and_motion": "O 93%"}, {"frequency_cm-1": 230, "symmetry": "B1", "area_percent_of_strongest": null, "kinetic_energy_and_motion": "O 81%, Sr 19%"}, {"frequency_cm-1": 245, "symmetry": "B2", "area_percent_of_strongest": null, "kinetic_energy_and_motion": "O 91%"}, {"frequency_cm-1": 272, "symmetry": "A1", "area_percent_of_strongest": null, "kinetic_energy_and_motion": "O 88%"}, {"frequency_cm-1": 276, "symmetry": "B1", "area_percent_of_strongest": null, "kinetic_energy_and_motion": "O 96%"}, {"frequency_cm-1": 280, "symmetry": "B2", "area_percent_of_strongest": null, "kinetic_energy_and_motion": "O 88%"}, {"frequency_cm-1": 284, "symmetry": "A2", "area_percent_of_strongest": null, "kinetic_energy_and_motion": "O 93%"}, {"frequency_cm-1": 298, "symmetry": "A1", "area_percent_of_strongest": null, "kinetic_energy_and_motion": "O 93%"}, {"frequency_cm-1": 299, "symmetry": "A1", "area_percent_of_strongest": null, "kinetic_energy_and_motion": "O 97%"}, {"frequency_cm-1": 335, "symmetry": "B2", "area_percent_of_strongest": null, "kinetic_energy_and_motion": "O 97%; stretches Bi–O"}, {"frequency_cm-1": 342, "symmetry": "A2", "area_percent_of_strongest": null, "kinetic_energy_and_motion": "O 94%"}, {"frequency_cm-1": 348, "symmetry": "B2", "area_percent_of_strongest": null, "kinetic_energy_and_motion": "O 98%"}, {"frequency_cm-1": 357, "symmetry": "B1", "area_percent_of_strongest": null, "kinetic_energy_and_motion": "O 96%"}, {"frequency_cm-1": 380, "symmetry": "A1", "area_percent_of_strongest": null, "kinetic_energy_and_motion": "O 96%; stretches Bi–O"}, {"frequency_cm-1": 399, "symmetry": "A2", "area_percent_of_strongest": null, "kinetic_energy_and_motion": "O 97%"}, {"frequency_cm-1": 435, "symmetry": "B1", "area_percent_of_strongest": null, "kinetic_energy_and_motion": "O 92%; stretches Bi–O"}, {"frequency_cm-1": 438, "symmetry": "A2", "area_percent_of_strongest": null, "kinetic_energy_and_motion": "O 94%; stretches Bi–O"}, {"frequency_cm-1": 441, "symmetry": "B2", "area_percent_of_strongest": null, "kinetic_energy_and_motion": "O 94%; stretches Bi–O"}, {"frequency_cm-1": 493, "symmetry": "A1", "area_percent_of_strongest": null, "kinetic_energy_and_motion": "O 94%; stretches Bi–O"}, {"frequency_cm-1": 498, "symmetry": "B1", "area_percent_of_strongest": null, "kinetic_energy_and_motion": "O 95%; stretches Bi–O"}, {"frequency_cm-1": 525, "symmetry": "A1", "area_percent_of_strongest": null, "kinetic_energy_and_motion": "O 95%; stretches Bi–O"}, {"frequency_cm-1": 569, "symmetry": "A2", "area_percent_of_strongest": null, "kinetic_energy_and_motion": "O 97%; stretches Bi–O"}, {"frequency_cm-1": 571, "symmetry": "B2", "area_percent_of_strongest": null, "kinetic_energy_and_motion": "O 96%; stretches Bi–O"}], "optical_modes_by_where_symmetry_allows_them": {"Raman": "12A2", "Raman and infrared": "13A1 + 12B1 + 14B2"}, "mean_electronic_permittivity": 4.85}, "ground_state": {"method": "r²SCAN", "program": "dft", "energy_above_hull_meV_per_atom": 121, "magnetic_order": "none"}, "notes_on_the_results": {"notes": ["Its lines under 50 cm⁻¹ aren't counted among the strongest, in the shares or in the efficiencies. They lie close to the laser's own line, and their areas go nearly as the inverse square of an unsure frequency. As calculated, and in percent of the strongest line above 50 cm⁻¹, the area is 64 at 45 cm⁻¹.", "By the unsettled areas, the line of largest area above 50 cm⁻¹, at 180 cm⁻¹ and of symmetry A1, has an efficiency of 1304 × 10⁻⁹ per cm and steradian, and 22% of the area of all the transverse lines above 50 cm⁻¹. Together, they have 5835 × 10⁻⁹ per cm and steradian.", "No strongest line or area counts as a value, since the structure is unstable as calculated.", "In the vibration at 180 cm⁻¹, with the largest move of an atom taken as 0.1 Å, the first-order changes of length include 0.00 to +0.02 Å for Bi–O (2.07 to 2.15 Å long, and changing most at 2.15), −0.04 to +0.06 Å for Sr–O (2.42 to 2.58 Å long, and changing most at 2.57) and −0.04 to +0.03 Å for Sr–Bi (3.57 to 4.03 Å long, and changing most at 3.78).", "For the three strongest lines above 50 cm⁻¹ by the unsettled areas, the sites with at least 15% of the kinetic energy are: Sr (32%), O2 (30%) and O1 (29%) in the A1 line at 180 cm⁻¹; O2 (86%) in the A1 line at 380 cm⁻¹; O2 (64%) and O3 (18%) in the B2 line at 168 cm⁻¹. An element's sites are numbered in the structure's order.", "With a least direct gap of only 2.30 eV in r²SCAN, the Raman strengths are rough, and in our test a gap of 1.2 eV gave ZnO the wrong strongest line. They grow fast as a gap narrows, so any error in the gap shows in them, and a laser of 2.33 eV that is near the real gap, or above it, gives other strengths, by resonance.", "An imaginary frequency means that in r²SCAN the crystal would distort along that vibration. Moving the atoms along the vibration at 100i cm⁻¹ would lower the space group to Cc.", "Polar modes are given at their transverse frequencies, with only the Raman area that is scattered within about 15 cm⁻¹ of those. Their longitudinal and oblique waves scatter at other frequencies, up to 602 cm⁻¹, and are left out of the lines, the total and the shares.", "The remaining notes are on the crystal's structure and ground state.", "The crystal lies 121 meV per atom above another structure of this formula, one from the Materials Project in space group Pnma.", "Without spin–orbit coupling, a wide gap in r²SCAN of an oxide of Bi is typically within about 10% of the measured edge of absorption."]}, "run_times": {"this_property": ["r²SCAN DFPT Γ-point phonons, permittivity and Born charges with their ground state (18 atoms, 72 k-points, further k-points of its own for the field's response): 3.2 min on 16 vCPUs (Intel Xeon).", "r²SCAN DFPT Raman tensors and χ⁽²⁾ with their ground state (18 atoms, 4×4×4 k-mesh, further k-points of its own for the field's response): 5.5 min on 16 vCPUs (Intel Xeon).", "Together these used 2.3 vCPU-hours."]}}